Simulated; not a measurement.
{"formula": "Gd2WO6", "space_group": "P2_12_12_1", "property": "surface energy and band edges", "of": {"face": "(1 2 0)", "termination": "2 O, with O at 0.40 Å beneath it as cut"}, "method": {"name": "r²SCAN on a slab, with HSE06 for the band edges that are marked so", "program": "dft", "known_error": "Magnets with a gap are untested, and on ten faces of other crystals ionisation energies were on average 0.8 eV too low in r²SCAN and 0.4 eV off in HSE06, and up to 1.7 and 1.1 too low."}, "notes": ["The slab was started in the crystal's magnetic order, and no other was tried at the face.", "The band edges are the crystal's own, and leave out the face's states in the gap.", "The moments are sizes, for each element's outermost atoms, however deep those lie. Each is within a sphere whose radius is about 0.4 of its atom's shortest bond, so a change in that bond at the face changes the value by that alone.", "The cut parts a slightly buckled plane of atoms, and a face that ends in the whole plane can have very different values.", "The cut breaks 10.0 Gd–O (2.28 to 2.59 Å) and 4.3 W–O (1.85 to 1.94 Å) bonds per nm², for the two new faces together.", "The slab's atoms weren't shaken in DFT, so any distortion that orders the orbitals at the face may have been missed. In our tests with a U on six faces whose ions have a choice of orbitals, shaking lowered two surface energies, by 12 and 23%.", "The slab is bare and stoichiometric. A learned potential (PET-OMat, with Tb for Gd) chose its cut and starting positions, from which r²SCAN relaxed it, with its middle held. A reconstruction may have been missed.", "The values leave out spin–orbit coupling.", "The remaining notes are on the crystal's structure and ground state.", "A real form can lie above another if it is made at high pressure or temperature. DFT can also misrank two forms, as r²SCAN puts rutile above anatase, and hcp Co above bcc.", "In a wide-gap oxide of Ti, V, Nb, Ta, Mo or W, the gap in r²SCAN is typically 0 to 15% below the measured edge of absorption, by our tests.", "r²SCAN can choose the wrong magnetic order, or give one to a crystal that really has none."], "caution": "Some of these results are doubtful; see the notes after them.", "values": {"surface_energy_J_per_m2": 0.98, "ionisation_energy_eV": 7.02, "electron_affinity_eV": 3.21, "ionisation_energy_hse06_eV": 7.78, "electron_affinity_hse06_eV": 2.83, "gap_at_face_eV": 3.07, "filled_surface_states_above_valence_top_eV": 0.74, "tensile_surface_stress_averaged_over_directions_N_per_m": 1.4, "outer_atoms_move_out_from_slab_middle_A": {"O": {"least": -0.77, "greatest": 0.2}}, "moment_within_spheres_of_topmost_atoms_μB": {"Gd": 6.81}, "their_moment_within_spheres_in_the_crystal_μB": {"Gd": 6.87}}, "structure": {"cell": {"a": 5.286, "b": 9.15, "c": 10.015}, "sites": [["Gd", "4a", 0.0218, 0.1037, 0.4648], ["Gd", "4a", 0.0342, 0.2194, 0.8711], ["W", "4a", 0.0405, 0.4954, 0.3482], ["O", "4a", 0.077, 0.8464, 0.0288], ["O", "4a", 0.1731, 0.9519, 0.2924], ["O", "4a", 0.1872, 0.6364, 0.8201], ["O", "4a", 0.1897, 0.6383, 0.2379], ["O", "4a", 0.226, 0.112, 0.0668], ["O", "4a", 0.2495, 0.5897, 0.492]], "relaxed_in": "r²SCAN", "starting_structure": "a calculated one from the Materials Project", "slab": {"atoms": 180, "thickness_A": 17.3, "surface_cell": {"a": 10.02, "b": 13.98, "gamma": 90.0}}}, "ground_state": {"method": "r²SCAN", "program": "dft", "energy_above_hull_meV_per_atom": 8, "magnetic_order": "antiferromagnetic", "kind_of_order_is_decided_in_this_method": false}, "notes_on_the_results": {"notes": ["Relaxing forms new W–O bonds of 1.93 Å in place of severed ones.", "It moves O atoms by up to 2.7 Å, so the values are of a face that has rearranged, and may no longer end as it was cut.", "Another cut of this face gives 0.98 J/m².", "The remaining notes are on the crystal's structure and ground state.", "The crystal lies 8 meV per atom above another structure of this formula, one built by analogy with a form of Sm₂WO₆, in space group P2/c.", "The magnetic order is undecided, since the lowest states are too close to rank with confidence."]}, "run_times": {"this_property": ["The learned potential PET-OMat, first guess at the structure, which DFT may not use (36 atoms): 12 s on 4 vCPUs (AMD EPYC).", "The learned potential PET-OMat, screening and relaxations of candidate slabs, 4 runs: from 1.7 min (at most 96 atoms, 1 face) to 9.0 min (at most 200 atoms, 8 faces) on 16 vCPUs, summing to 16 min.", "r²SCAN relaxation in a fixed cell, 8 runs (spin-polarised, cell with vacuum): from 2.5 min (72 atoms, 8 k-points, 8 steps) to 9.7 min (180 atoms, 4 k-points, 7 steps) on 16 vCPUs (AMD EPYC), summing to 42 min.", "r²SCAN single point, 15 runs (spin-polarised): from 25 s (36 atoms, 24 k-points) to 4.9 min (180 atoms, 4 k-points, cell with vacuum) on 16 vCPUs (AMD EPYC), summing to 28 min.", "r²SCAN single point with band energies, 6 runs (spin-polarised): from 21 s (36 atoms, 12 k-points, bands at 1 k-point) to 16 min (180 atoms, 4 k-points, bands at 14 k-points, cell with vacuum) on 16 vCPUs (AMD EPYC), summing to 47 min.", "HSE06 single point with band energies (36 atoms, 12 k-points, bands at 2 k-points, spin-polarised): 2.7 min on 16 vCPUs (AMD EPYC).", "HSE06 single point, 4 runs (spin-polarised, cell with vacuum): from 71 min (72 atoms, 6 k-points) to 3.3 h (108 atoms, 2 k-points) on 32 vCPUs, summing to 8.5 h.", "Together these used 310 vCPU-hours.", "These runs were for 4 cuts of its faces together."]}}